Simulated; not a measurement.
{"formula": "NaNi(SO4)F·2H2O", "space_group": "P2_1/m", "property": "refractive index and optical absorption", "method": {"name": "r²SCAN+U by independent particles, moved to HSE06's gap, without excitons, local fields, phonons or spin–orbit coupling", "program": "dft", "known_error": "We have no test on magnets, and in our tests on 54 other crystals with direct gaps over 1.2 eV, it missed the refractive index measured below the gap by 3% on average."}, "notes": ["In a magnet one shift for all transitions is crude, and those within an ion's own shell, which colour many such crystals, are missing.", "The onsets share the error of HSE06's gap. In our tests on 44 magnetic insulators of 3d metals, HSE06 missed the measured gap, mostly an edge of absorption, by 0.7 eV on average, and was usually too wide.", "Coordinates of k are in the reciprocal axes of the conventional cell.", "The remaining notes are on the crystal's structure and ground state.", "In our tests on oxides of divalent Mn or Ni, the gap in r²SCAN with a U was mostly too narrow, by up to 1.8 eV.", "r²SCAN+U can choose the wrong magnetic order, or give one to a crystal that really has none."], "values": {"refractive_index_at_long_wavelengths": 1.56, "electronic_permittivity": 2.42, "refractive_index_at_589_nm": 1.57, "refractive_index_at_589_nm_by_polarisation": {"at 36° from a": 1.56, "along b": 1.57, "at 12° from c": 1.58}, "birefringence_at_long_wavelengths": 0.017, "birefringence_at_589_nm": 0.018, "abbe_number": 76, "onset_of_direct_absorption_at_1_per_μm_eV": 6.26, "onset_above_band_gap_eV": 0.1, "onset_of_direct_absorption_at_10_per_μm_eV": 6.83, "direct_absorption_at_589_nm_per_μm": 0, "efficiency_of_an_ideal_solar_cell_0.5_μm_thick_by_direct_absorption_percent": 0.0}, "structure": {"cell": {"a": 5.662, "b": 7.239, "c": 7.125, "beta": 114.01}, "sites": [["Na", "2e", 0.3818, 0.25, 0.8109], ["Ni", "2a", 0, 0, 0], ["H", "4f", 0.2922, 0.5915, 0.375], ["H", "4f", 0.42, 0.0722, 0.3058], ["S", "2e", 0.8546, 0.25, 0.304], ["O", "2e", 0.1214, 0.25, 0.4551], ["O", "2e", 0.6715, 0.25, 0.4089], ["O", "4f", 0.2062, 0.5827, 0.8296], ["O", "4f", 0.3288, 0.5454, 0.2609], ["F", "2e", 0.1352, 0.25, 0.9867]], "relaxed_in": "r²SCAN+U (U = 2.4 eV on Ni)", "starting_structure": "a calculated one from the Materials Project"}, "ground_state": {"method": "r²SCAN+U", "program": "dft", "energy_above_hull_meV_per_atom": 0, "magnetic_order": "antiferromagnetic"}, "notes_on_the_results": {"notes": ["Every transition is moved up by 1.29 eV, which makes the least direct gap 6.21 eV, as in HSE06. The band gap in HSE06 is 6.16 eV, and without phonons nothing is absorbed between the two.", "The transition across r²SCAN+U's least direct gap, at the zone-boundary point k = (0.5, 0, 0), is forbidden or nearly so: its Kane energy 2|p|²/m is under 0.01 eV. No transition at that point up to 3.0 eV higher has a mean Kane energy of 1 eV.", "Some polarisation reaches 1 per μm at 6.24 eV, and at 6.70 eV all of them do, a spread of 0.47 eV. The first polarisation lies along b and the last at 43° from a, 90° apart. In between, the strongest absorption falls back to 0.81 per μm, at 6.43 eV.", "Up to 13 eV, the mean ε₂, smoothed, has peaks of 0.64 at 6.9 eV, 0.64 at 8.4 eV and 2.8 at 11.5 eV."]}, "run_times": {"this_property": ["HSE06 single point with band energies (28 atoms, 24 k-points, bands at 4 k-points, spin-polarised): 59 s on 16 vCPUs (AMD EPYC).", "r²SCAN+U single point with independent-particle optics, 2 runs (28 atoms, 168 k-points, spin-polarised): 94 s (1 k-point for the optics, 56 empty bands) and 25 min (77 empty bands) on 16 vCPUs (AMD EPYC).", "Together these used 7.2 vCPU-hours."]}}